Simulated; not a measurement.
{"formula": "GdTiO3", "space_group": "Pnma", "property": "surface energy and work function", "of": {"face": "(0 1 0)", "terminations": ["O, with Ti at 0.41 Å beneath it as cut", "GdO, with O at 1.50 Å beneath it as cut"]}, "method": {"name": "r²SCAN on a slab", "program": "dft", "known_error": "In our r²SCAN tests on four faces of Fe and Ni, work functions were 0.25 to 1.0 eV too low, and Fe's mean surface energy matched measurement; other magnets' are untested."}, "notes": ["The slab was started in the crystal's magnetic order, and no other was tried at the face.", "The surface stress is rough: in our test on one face of a metal, it went from 0.8 to 1.9 N/m with the mesh and the thickness.", "The moments are sizes, for each element's outermost atoms, however deep those lie. Each is within a sphere whose radius is about 0.4 of its atom's shortest bond, so a change in that bond at the face changes the value by that alone.", "The cut breaks 19.5 Gd–O (2.34 to 2.69 Å) and 6.5 Ti–O (2.01 Å) bonds per nm², for the two new faces together.", "The slab's two sides differ, so its energy and stress are their means, and any pair of numbers is in the order of the terminations.", "The slab's atoms weren't shaken in DFT, so any distortion that orders the orbitals at the face may have been missed. In our tests with a U on six faces whose ions have a choice of orbitals, shaking lowered two surface energies, by 12 and 23%.", "The slab is bare and stoichiometric. A learned potential (PET-OMat, with Tb for Gd) chose its cut and starting positions, from which r²SCAN relaxed it, with its middle held. A reconstruction may have been missed, and no other thickness was tried.", "The remaining notes are on the crystal's structure and ground state.", "r²SCAN can choose the wrong magnetic order, or give one to a crystal that really has none."], "caution": "Some of these results are doubtful; see the notes after them.", "values": {"mean_surface_energy_J_per_m2": 1.55, "work_function_eV": [2.76, 3.06], "mean_tensile_surface_stress_averaged_over_directions_N_per_m": 1.4, "outer_atoms_move_out_from_slab_middle_A": [{"O": -0.2}, {"Gd": -0.12, "O": -0.03}], "moment_within_spheres_of_topmost_atoms_μB": [{"Ti": 0.45, "Gd": 6.84}, {"Ti": 0.61, "Gd": 6.78}], "their_moment_within_spheres_in_the_crystal_μB": [{"Ti": 0.62, "Gd": 6.8}, {"Ti": 0.62, "Gd": 6.8}]}, "structure": {"cell": {"a": 5.715, "b": 7.652, "c": 5.371}, "sites": [["Gd", "4c", 0.0729, 0.25, 0.4786], ["Ti", "4a", 0, 0, 0], ["O", "4c", 0.4665, 0.25, 0.612], ["O", "8d", 0.1951, 0.5536, 0.6943]], "relaxed_in": "r²SCAN", "starting_structure": "a calculated one from the Materials Project", "slab": {"atoms": 40, "thickness_A": 15.3, "surface_cell": {"a": 5.37, "b": 5.71, "gamma": 90.0}}}, "ground_state": {"method": "r²SCAN", "program": "dft", "energy_above_hull_meV_per_atom": 2, "magnetic_order": "ferrimagnetic"}, "notes_on_the_results": {"notes": ["In r²SCAN+U (U = 1.4 eV on Ti) the crystal has a gap of 1.10 eV. Here it's relaxed and cut without the U, since our slabs can't be started from the orbitals that it fills with one. The slab's d or f electrons may still have settled in other orbitals than the crystal's, which isn't checked directly.", "The remaining notes are on the crystal's structure and ground state.", "Without a U, the gap in r²SCAN of a compound with moments on an open d shell can be several times too narrow."]}, "run_times": {"this_property": ["The learned potential PET-OMat, first guess at the structure, which DFT may not use (20 atoms): 13 s on 4 vCPUs (AMD EPYC).", "The learned potential PET-OMat, screening and relaxations of candidate slabs, 4 runs: from 2.3 min (at most 96 atoms, 1 face) to 4.8 min (at most 96 atoms, 11 faces) on 16 vCPUs (AMD EPYC), summing to 13 min.", "r²SCAN relaxation in a fixed cell, 3 runs (40 atoms, spin-polarised, cell with vacuum): from 15 min (35 k-points, 6 steps) to 27 min (35 k-points, 13 steps) on 16 vCPUs (AMD EPYC), summing to 68 min.", "r²SCAN single point, 6 runs (spin-polarised): from 1.9 min (20 atoms, 1,040 k-points) to 11 min (40 atoms, 80 k-points, cell with vacuum) on 16 vCPUs (AMD EPYC), summing to 34 min.", "r²SCAN single point with band energies, 2 runs (40 atoms, bands at 22 k-points, spin-polarised, cell with vacuum): 14 min (88 k-points) and 17 min (80 k-points) on 16 vCPUs (AMD EPYC).", "Together these used 39 vCPU-hours.", "These runs were for 3 cuts of its faces together."]}}